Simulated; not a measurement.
{"formula": "LaCu2GaGe", "space_group": "P4/nmm", "property": "orbital make-up of the electronic states", "method": {"name": "r²SCAN, with Löwdin's projections of the states", "program": "our DFT code", "known_error": "In our tests on 61 crystals, our DFT code and VASP agreed within 0.05 eV on a centre and 1 point on a share nine times in ten, but another choice of orbitals often changes a share by 10 to 60% of itself, and typically moves a centre by 0.1 eV, or by 0.3 for an early metal's d and 0.7 for a metal's p."}, "notes": ["Our DFT code projects the states on free atoms' orbitals, made orthogonal by Löwdin's method, and our own script averages over energy, so counts and shares are approximate.", "A shell's centre is the mean energy of the middle 80% of its filled states, over all its element's atoms, and its marks are the means around their 10% and 90% points. Its count includes its share of the bonds, so a formally empty shell has one too.", "Energies are from the Fermi level, and states are counted down to −12 eV, or −17 for La 5d, Ga 4s, Ga 4p, Ge 4s and Ge 4p. A shell may have gaps between its marks, so its centre is a mean and needn't be a level. Weight in a distant band can pull a mark far out, and the centre too.", "Densities of states are of both spins, and are converged to about 5%, except beside narrow peaks and in dips. Those at the Fermi level are averaged over about 0.1 eV, so beside a steep edge they take in its tail.", "The rest of the states lies in shells that aren't named, such as most elements' outer s, or in no orbital, as between the atoms. Most metals' empty p shells aren't projected on, so their neighbours' counts and shares take in part of that weight.", "The d shell of La is wide enough to take in part of the neighbours' states, so its weight in the filled states and at the Fermi level can be too high.", "The f shell of La is empty in the free atom, so its count is mixed in from other states, and its weight in the filled states and at the Fermi level depends much on the projection."], "values": {"filled_shells": {"La 5d": {"electrons_per_atom": 2.3, "centre_eV": -2.46, "lower_mark_eV": -7.5, "upper_mark_eV": -0.3}, "La 4f": {"electrons_per_atom": 0.2, "centre_eV": -1.84, "lower_mark_eV": -4.9, "upper_mark_eV": -0.2}, "Cu 3d": {"electrons_per_atom": 9.7, "centre_eV": -3.33, "lower_mark_eV": -4.1, "upper_mark_eV": -2.4}, "Ga 4s": {"electrons_per_atom": 1.2, "centre_eV": -6.33, "lower_mark_eV": -8.9, "upper_mark_eV": -2.0}, "Ga 4p": {"electrons_per_atom": 2.4, "centre_eV": -2.86, "lower_mark_eV": -7.6, "upper_mark_eV": -0.5}, "Ge 4s": {"electrons_per_atom": 1.4, "centre_eV": -8.71, "lower_mark_eV": -9.8, "upper_mark_eV": -3.7}, "Ge 4p": {"electrons_per_atom": 3.3, "centre_eV": -2.79, "lower_mark_eV": -5.2, "upper_mark_eV": -0.6}}, "states_at_the_fermi_level_per_eV_per_atom": 0.4, "mean_states_per_eV_per_atom_in_ranges_from_the_fermi_level": {"−1.5 to 0 eV": 0.56, "−0.3 to 0 eV": 0.4, "0 to 0.3 eV": 0.36, "0 to 1.5 eV": 0.27}, "shares_at_the_fermi_level_percent": {"La 5d": 33, "Ga 4p": 20, "Ge 4p": 19, "Cu 3d": 13, "La 4f": 4, "Ga 4s": 2, "Ge 4s": 1, "the rest": 7}, "states_at_the_fermi_level_per_eV_per_atom_of_its_element": {"La 5d": 0.65, "La 4f": 0.085, "Cu 3d": 0.13, "Ga 4s": 0.039, "Ga 4p": 0.4, "Ge 4s": 0.021, "Ge 4p": 0.38}}, "structure": {"origin_choice": 2, "cell": {"a": 4.223, "c": 10.141}, "sites": [["La", "2c", 0.25, 0.25, 0.2428], ["Cu", "2a", 0.75, 0.25, 0], ["Cu", "2c", 0.25, 0.25, 0.6306], ["Ga", "2b", 0.75, 0.25, 0.5], ["Ge", "2c", 0.25, 0.25, 0.871]], "relaxed_in": "r²SCAN", "starting_structure": "a calculated one from the Open Quantum Materials Database"}, "ground_state": {"method": "r²SCAN", "program": "our DFT code", "energy_above_hull_meV_per_atom": 0, "magnetic_order": "none"}, "notes_on_the_results": {"notes": ["Within 1.5 eV of the Fermi level the density of states, per eV and atom and averaged over about 0.1 eV, is highest (0.85) at −0.85 eV. It stays above half of that from −2.18 to −0.23 eV, which reaches beyond those 1.5 eV. Within 1.5 eV of the Fermi level it is lowest (0.13) at +1.40 eV."]}, "run_times": {"this_property": ["Our DFT code, r²SCAN single point with density of states (10 atoms, 324 k-points, 1,792-point k-mesh for the density of states): 22 s on 16 vCPUs (AMD EPYC)."]}}